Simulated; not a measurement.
{"formula": "Ac6MoO12", "space_group": "R-3", "property": "relaxed structure and formation energy", "method": {"name": "r²SCAN", "program": "dft", "known_error": "On oxides and halides in our tests, it missed measured formation enthalpies by 0.07 eV per atom and volumes by 1% on average."}, "notes": ["A learned potential took the relaxation's first steps, and DFT finished it. No distortion of lower symmetry was looked for, except any that an order of spins or orbitals brings, so the crystal may be unstable against one.", "The values with spin–orbit coupling rest on a further run, with no atom moved. All the others leave it out.", "The hull is built from a list of measured and predicted phases of these elements, in the same method. Most of those were relaxed by a learned potential and then loosely by DFT, which in a few left the potential's cell as it was.", "In our tests the cohesive energies of 22 transition metals missed by 0.4 eV per atom on average, and a compound carries its elements' errors in proportion.", "A label such as O1 counts that element's sites, in the structure's order.", "The formation energy is relative to fcc Ac, bcc Mo and O₂ molecules.", "Our list of phases has no other structure of this formula, so none was compared.", "Actinium has no stable isotope, so this crystal is radioactive.", "The gap in r²SCAN is typically 20 to 30% too narrow, by our tests."], "values": {"formation_energy_eV_per_atom": -3.364, "energy_above_hull_meV_per_atom": 31, "cohesive_energy_eV_per_atom": 6.57, "band_gap_eV": 2.65, "gap_is_direct": false, "least_direct_gap_eV": 2.66, "density_g_per_cm3": 8.2, "volume_Å3_per_atom": 17.59, "magnetic_order": "none", "formation_energy_with_spin_orbit_eV_per_atom": -3.362, "band_gap_with_spin_orbit_eV": 2.56, "least_direct_gap_with_spin_orbit_eV": 2.59, "dimensions_of_bonding": 3, "is_polar": false, "nearest_neighbours_Å": {"Mo–O": 1.96, "Ac–O": 2.42}, "neighbours": {"Ac": "7 O at 2.42 to 2.85 Å", "Mo": "6 O at 1.96 Å [MoO₆ octahedron, angles 87 to 93°]", "O1": "1 Mo at 1.96 Å and 3 Ac (1 at 2.66, 1 at 2.74 and 1 at 2.85 Å)", "O2": "4 Ac at 2.42 to 2.52 Å"}, "shortest_distances_of_other_pairs_Å": {"Ac–Mo": 3.87, "Ac–Ac": 3.88}, "lowest_mixture_of_other_formulas": [{"formula": "Ac2O3", "space_group": "P-3m1", "share_of_atoms": 0.526, "formation_energy_eV_per_atom": -3.6, "structure_is_from": "the Materials Project"}, {"formula": "Ac2MoO6", "space_group": "I4_1/acd", "share_of_atoms": 0.474, "formation_energy_eV_per_atom": -3.166, "structure_is_by_analogy": true}], "energy_above_that_mixture_meV_per_atom": 31}, "structure": {"cell": {"a": 10.632, "c": 10.245}, "sites": [["Ac", "18f", 0.0498, 0.2562, 0.651], ["Mo", "3a", 0, 0, 0], ["O", "18f", 0.0391, 0.1703, 0.8964], ["O", "18f", 0.0404, 0.2288, 0.4061]], "relaxed_in": "r²SCAN", "before_relaxation": {"source": "a calculated one from the Alexandria database", "space_group": "R-3", "cell": {"a": 10.685, "c": 10.29}, "sites": [["Ac", "18f", 0.0489, 0.2556, 0.6505], ["Mo", "3a", 0, 0, 0], ["O", "18f", 0.0391, 0.1723, 0.8954], ["O", "18f", 0.0396, 0.2285, 0.4058]]}}, "notes_on_the_results": {"notes": ["Through its 7 O, Ac shares edges with 8 Ac and 1 Mo, and corners with 2 Ac and 1 Mo. Through its 6 O, Mo shares edges with 6 Ac, and corners with 6 Ac.", "No moments survive from a start with parallel spins.", "The band gap is indirect, from a point near k = (0.46, −0.41, 0.03) to the zone-boundary point k = (0.5, 0.5, 0). The least direct gap lies at the zone-boundary point k = (0.5, 0.5, 0). Here k is in the reciprocal axes of the conventional cell."]}, "run_times": {"relaxation_and_ground_state": ["The learned potential PET-MAD, first guess at the structure, which DFT may not use (19 atoms): 9 s on 4 vCPUs (Intel Xeon).", "r²SCAN single point, 2 runs (19 atoms): 14 s (3×3×3 k-mesh) and 1.7 min (54 k-points, spin-polarised) on 4 vCPUs (Intel Xeon).", "r²SCAN single point (19 atoms, 128 k-points): 20 s on 16 vCPUs (Intel Xeon).", "r²SCAN relaxation (19 atoms, 54 k-points, 7 steps): 50 s on 16 vCPUs (Intel Xeon).", "r²SCAN single point with band energies, 2 runs (19 atoms, 54 k-points): 14 s (bands at 23 k-points) and 19 s (bands at 32 k-points) on 16 vCPUs (Intel Xeon).", "r²SCAN single point with band energies (19 atoms, 54 k-points, bands at 15 k-points): 46 s on 4 vCPUs (Intel Xeon).", "r²SCAN+SOC single point with band energies (19 atoms, 3×3×3 k-mesh, bands at 11 k-points): 2.3 min on 16 vCPUs (Intel Xeon).", "Together these used 75 vCPU-minutes."]}}